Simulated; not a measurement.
{"material": "amorphous Al₇₅Hf₁₀Zr₁₀La₅ oxide", "nominal_atomic_percent": {"Al": 28.85, "Hf": 3.85, "La": 1.92, "O": 61.54, "Zr": 3.85}, "how_its_cells_were_made": "The learned potential PET-MAD-S 1.6 cooled 6 melts of about 103 atoms (starting temperature 3000 to 3300 K) at 66 to 73 K/ps, with its pressure corrected to DFT's, to 45% of their starting temperature, and then to 300 K in a few ps. VASP, in r²SCAN+rVV10 without spin, then relaxed each glass's atoms and volume at 0 K. Springs kept the hot anions from pairing. So fast a quench leaves more disorder than a real glass has, and the composition may really crystallise or unmix.", "cell": "Number 2 of 6. One cell's values scatter about the glass's.", "atoms_in_the_cell": {"Al": 30, "Hf": 4, "La": 2, "O": 64, "Zr": 4}, "structure": {"method": "A learned potential's quench, last relaxed in r²SCAN+rVV10 by our DFT code.", "cubic_cell_side_angstrom": 10.666, "positions_angstrom": {"Al": [[0.35, 8.5, 4.76], [4.82, 6.12, 1.63], [6.81, 4.83, 4.06], [8.38, 9.84, 3.41], [9.3, 0.78, 5.37], [2.33, 10.46, 0.17], [0.85, 2.75, 3.98], [10.51, 0.7, 1.53], [0.67, 8.29, 1.87], [3.87, 6.15, 9.3], [4.89, 0.2, 7.54], [2.82, 1.83, 6.06], [7.96, 0.81, 7.7], [4.39, 5.98, 4.9], [7.23, 7.62, 5.55], [4.57, 7.89, 6.97], [9.57, 3.33, 6.6], [1.04, 2.95, 0.93], [9.55, 5.91, 5.68], [5.09, 9.36, 1.68], [8.85, 4.98, 8.63], [5.22, 0.37, 10.14], [1.99, 9.76, 7.49], [3.98, 3.04, 3.53], [9.67, 8.84, 7.13], [2.23, 5.35, 3.16], [8.8, 2.47, 10.12], [7.43, 4.4, 0.77], [3.32, 8.25, 3.73], [9.59, 7.6, 9.99]], "Hf": [[10.02, 5.71, 2.75], [6.28, 1.87, 5.37], [1.22, 5.78, 10.6], [6.82, 8.1, 9.06]], "La": [[1.18, 1.89, 8.75], [4.14, 3.21, 10.61]], "O": [[5.72, 1.48, 0.72], [0.01, 6.8, 4.59], [4.11, 7.79, 5.22], [8.99, 8.58, 8.67], [6.77, 9.85, 2.07], [3.41, 6.0, 0.33], [10.08, 5.99, 9.38], [2.62, 5.46, 4.93], [4.76, 4.68, 8.93], [1.27, 6.48, 2.05], [1.59, 8.6, 3.54], [9.89, 9.89, 4.5], [10.37, 1.84, 0.1], [7.93, 4.02, 9.78], [8.48, 4.8, 6.85], [4.33, 1.25, 8.9], [8.0, 7.86, 0.08], [7.38, 6.18, 8.6], [5.71, 4.68, 0.95], [7.53, 8.36, 4.0], [5.19, 1.76, 3.46], [1.75, 0.66, 6.75], [10.43, 2.22, 5.27], [0.63, 1.99, 2.44], [8.61, 5.38, 4.22], [3.69, 6.55, 3.03], [9.87, 3.21, 8.39], [9.62, 7.92, 2.38], [9.29, 10.54, 6.95], [3.03, 3.91, 2.27], [4.22, 5.98, 6.79], [4.04, 10.0, 0.36], [0.98, 10.01, 1.3], [4.1, 9.53, 3.01], [4.41, 1.2, 6.08], [7.26, 3.11, 3.82], [0.69, 4.42, 3.6], [6.36, 6.04, 5.44], [6.03, 9.93, 9.09], [2.26, 1.56, 0.35], [8.97, 0.3, 2.14], [7.74, 0.58, 4.35], [1.7, 10.16, 9.19], [8.03, 1.17, 9.34], [1.79, 3.82, 10.12], [2.49, 3.22, 7.14], [8.06, 2.79, 1.18], [6.25, 6.11, 2.9], [6.05, 3.34, 6.66], [2.54, 2.45, 4.46], [4.93, 4.34, 4.3], [3.73, 9.44, 7.32], [2.2, 6.14, 8.64], [0.46, 7.76, 0.12], [0.09, 4.5, 1.09], [5.53, 7.71, 1.09], [8.38, 5.67, 1.52], [4.87, 7.46, 8.79], [8.88, 7.51, 6.24], [8.31, 2.05, 6.41], [6.51, 0.38, 6.85], [0.74, 8.72, 6.6], [6.34, 8.25, 6.91], [0.16, 4.77, 6.36]], "Zr": [[2.1, 5.1, 6.84], [7.43, 7.52, 2.04], [7.02, 1.49, 2.33], [6.08, 5.07, 7.43]]}}, "density": {"method": "The volume that VASP's r²SCAN+rVV10 gave after the learned potential's quench.", "known_error": "It was 4% from the measured density (root mean square) in 45 oxide glasses and dense films.", "g_per_cm3": 4.37}, "thermal_conductivity": {"method": "Calculated by the harmonic theory of Allen and Feldman, in r²SCAN+rVV10 without spin, by our plane-wave PAW DFT code. That relaxed the cell's atoms again at its volume, to 0.003 eV/Å, and found its force constants by perturbation theory, at 500 eV and Γ. They were interpolated to 4×4×4 wavevectors, with the long-ranged forces of the Born charges. A mode's diffusivity sums its couplings to the others by the heat flux, and we gave that sum's delta function a Gaussian's standard deviation of 1.3 meV, which is four spacings of the lower half of the modes. The modes have Bose–Einstein statistics, and the structure is frozen at every temperature. Anharmonicity, the long free paths of sound waves, any electrons' heat and a film's interfaces are left out.", "known_error": "It usually reads low, and it failed its check on films. For about 55 bulk oxide glasses at room temperature, it gave a median 0.8 of the measured value, and 0.65 to 1.1 for eight in ten. About a quarter of those were measured as diffusivities, which we multiplied by our own heat capacities. For 19 oxide and nitride films the median was 0.8 too, but that range was 0.5 to 1.6, and it predicted the changes between one laboratory's films no better than assuming none. In–Zn and In–Ga–Zn oxides read 0.45 to 0.75, and no oxide of Hf or Zr could be checked. Other temperatures are nearly unchecked, and the cold values can be much lower still, as Si₃N₄'s was at 100 K.", "at_300_k_w_per_m_k": 1.1, "along_x_y_and_z_at_300_k_w_per_m_k": [1.05, 1.05, 1.18], "by_temperature_w_per_m_k": {"100 K": 0.431, "150 K": 0.669, "200 K": 0.855, "250 K": 0.994, "300 K": 1.1, "400 K": 1.23, "500 K": 1.3, "600 K": 1.35}}, "dielectric_response": {"method": "Perturbation theory in r²SCAN+rVV10 by our DFT code, on a shifted 2×2×2 mesh, with the ions' part from the harmonic modes at Γ. One soft mode can dominate that part in a cell.", "known_error": "These weren't themselves checked against measurements. In 356 oxide cells both constants were a median 2% above those of a method in VASP, whose static constant erred by about 25% against measured oxides. That one was 1.6 to 1.8 times too high for five of nine films with much La or Zr, and only 0.4 to 0.6 of the four highest measured constants, those of Nb₂O₅, SrTa₂O₆, LaLuO₃ and a bismuth borate.", "electronic_dielectric_constant": 3.24, "static_dielectric_constant": 10.7, "mean_born_charges_e": {"Al": 2.8, "Hf": 4.67, "La": 3.95, "O": -2.02, "Zr": 4.63}}, "run_times": ["r²SCAN+rVV10 relaxation, perturbation theory with a field and Allen–Feldman sums in our DFT code (104 atoms): 516 s on 16 vCPUs (AMD EPYC)."]}